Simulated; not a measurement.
{"formula": "Ba5La3S8", "space_group": "R-3m", "property": "optical response and colour of a metal", "method": {"name": "r²SCAN+rVV10", "program": "dft", "known_error": "In our tests on 21 metals, its reflectance near 633 nm missed the measured one by 4 percentage points in the median, but by 19 to 28 in copper, TiN and AuAl₂, and in an earlier test by 38 in VN."}, "notes": ["The spectrum is that of independent particles, without local fields or spin–orbit coupling. The free electrons' damping isn't calculated, but taken as 0.1 eV. The transitions between bands are smeared by 0.1 eV, and their lifetimes, which would smooth peaks and dips, are left out.", "A reflectance is a flat surface's at normal incidence, and the colour is that of its mirror reflection in daylight. They and ε are means over polarisations. The film is free-standing and has that mean ε, and the sunlight is AM1.5G. The sphere is far smaller than the wavelength, and a value for a range is a mean over photon energy. The dip is the lowest clear local minimum from 390 to 750 nm, and its place is only rough.", "r²SCAN+rVV10 misplaces the f levels of La, so the transitions from or to them are unreliable.", "The lowest plasmon is taken as the first energy at which ε₁ rises through zero with an ε₂ under 2, or under 5 if that zero is sharp. The strongest peak of energy loss can lie far higher."], "structure": {"cell": {"a": 8.675, "c": 21.542}, "sites": [["Ba", "3a", 0, 0, 0], ["Ba", "3b", 0, 0, 0.5], ["Ba", "9d", 0.5, 0, 0.5], ["La", "9e", 0.5, 0, 0], ["S", "6c", 0, 0, 0.258], ["S", "18h", 0.1603, 0.8397, 0.5896]], "relaxed_in": "r²SCAN+rVV10", "starting_structure": "a calculated one from the Alexandria database"}, "values": {"unscreened_plasma_energy_of_free_electrons_eV": 3.6, "polarisation_of_plasmon_and_onset": "none, as they are those of the mean ε", "lowest_plasmon_eV": 1.57, "interband_onset_eV": null, "width_of_clear_window_above_plasmon_eV": 0.18, "reflectance_percent": {"450 nm": 9, "550 nm": 5, "633 nm": 7, "650 nm": 7}, "permittivity_at_633_nm": {"ε1": 1.5, "ε2": 1.3}, "dip_in_reflectance": {"wavelength_nm": 560, "reflectance_percent": 5}, "interband_ε2": {"0.5 eV": 3.9, "0.75 eV": 1.2, "1 eV": 0.55, "1.25 eV": 0.31, "1.5 eV": 0.49, "2 eV": 1.1, "3 eV": 0.15, "5 eV": 4.7}, "colour_CIELAB": {"L*": 29, "a*": 8, "b*": -13, "C*": 16}, "sunlight_absorbed_by_an_opaque_piece_percent": 63, "daylight_through_a_10_nm_film_percent": 91, "width_of_hyperbolic_range_eV": 0.0, "absorption_of_a_small_sphere_in_water_um2_per_um3": {"400 to 700 nm": 5.0, "700 to 1350 nm": 32}, "mean_interband_ε2_from_800_to_2500_nm": 0.91}, "ground_state": {"method": "r²SCAN+rVV10", "program": "dft", "energy_above_hull_meV_per_atom": 33, "magnetic_order": "none"}, "notes_on_the_results": {"notes": ["With the transitions between bands, the lowest plasmon lies at 1.57 eV, where the mean ε₁ rises through zero and ε₂, with the free electrons' part, is 0.96. By axis, the lowest plasmons are: 1.54 eV across c and 1.62 eV along c.", "Up to 8 eV, the mean ε₂ of the transitions between bands has local peaks of 1.2 at 1.9 eV and 7.1 at 7.6 eV. It is already over 1 at 0.3 eV, the lowest energy that is looked at, so no onset is given. But it falls under 1 higher up. Counting only energies below 5 eV, it stays there longest from 2.08 eV, and that stretch ends at 3.54 eV. It stays under 1 from the plasmon up to 1.74 eV, which is a clear window of 0.18 eV.", "At 633 nm, depending on the polarisation, it reflects 8% across c and 3% along c, a contrast of 5 points.", "Between 0.5 and 5 eV, a small sphere of it in water absorbs with its most prominent peak at 1.26 eV, where its cross-section for each volume is 140 μm² per μm³ and ε is −3.6 + 0.89i for the polarisation that absorbs most. The sphere's plasmon needs ε₁ near −3.5 and a small ε₂.", "From 7.68 eV to 7.77 eV, ε₁ is negative for one polarisation and positive for another, and that is the widest of several such stretches. But to count as hyperbolic it has to be larger in size than ε₂ in both, and no such range is 0.05 eV wide. Within that stretch it comes nearest at 7.71 eV, where ε is −0.23 + 6.7i across c and 0.25 + 6.9i along c."]}, "run_times": {"this_property": ["r²SCAN+rVV10 single point with independent-particle optics (16 atoms, 5×5×5 k-mesh, 255 bands, k·p interpolation between the k-points): 59 s on 16 vCPUs (AMD EPYC)."]}}